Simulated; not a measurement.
{"formula": "Nb14IrPd", "space_group": "Cmmm", "property": "optical response and colour of a metal", "method": {"name": "r²SCAN", "program": "dft", "known_error": "In our tests on 21 metals, its reflectance near 633 nm missed the measured one by 4 percentage points in the median, but by 19 to 28 in copper, TiN and AuAl₂, and in an earlier test by 38 in VN."}, "notes": ["The spectrum is that of independent particles, without local fields or spin–orbit coupling. The free electrons' damping isn't calculated, but taken as 0.1 eV. The transitions between bands are smeared by 0.1 eV, and their lifetimes, which would smooth peaks and dips, are left out.", "A reflectance is a flat surface's at normal incidence, and the colour is that of its mirror reflection in daylight. They and ε are means over polarisations. The film is free-standing and has that mean ε, and the sunlight is AM1.5G. The sphere is far smaller than the wavelength, and a value for a range is a mean over photon energy.", "The lowest plasmon is taken as the first energy at which ε₁ rises through zero with an ε₂ under 2, or under 5 if that zero is sharp. The strongest peak of energy loss can lie far higher. Over 8 eV ε₁ often grazes zero, so the plasmon can be many eV wide, and another zero could have counted. Its energy hasn't been tested against measurement."], "structure": {"cell": {"a": 6.616, "b": 9.287, "c": 9.108}, "sites": [["Nb", "2a", 0, 0, 0], ["Nb", "2b", 0.5, 0, 0], ["Nb", "4e", 0.25, 0.25, 0], ["Nb", "4f", 0.25, 0.25, 0.5], ["Nb", "8n", 0, 0.249, 0.2554], ["Nb", "8o", 0.2543, 0, 0.2552], ["Ir", "2c", 0.5, 0, 0.5], ["Pd", "2d", 0, 0, 0.5]], "relaxed_in": "r²SCAN", "starting_structure": "a calculated one from the Alexandria database"}, "values": {"unscreened_plasma_energy_of_free_electrons_eV": 5.05, "least_unscreened_plasma_energy_over_polarisations_eV": 4.48, "polarisation_of_plasmon_and_onset": "along a", "lowest_plasmon_eV": 11.32, "interband_onset_eV": null, "reflectance_percent": {"450 nm": 56, "550 nm": 65, "633 nm": 67, "650 nm": 67}, "permittivity_at_633_nm": {"ε1": -11, "ε2": 27}, "interband_ε2": {"0.5 eV": 148, "0.75 eV": 85, "1 eV": 57, "1.25 eV": 43, "1.5 eV": 36, "2 eV": 26, "3 eV": 18, "5 eV": 17}, "plasmonic_quality_−ε1/ε2_at_633_nm": 0.42, "colour_CIELAB": {"L*": 84, "a*": 0, "b*": 7, "C*": 7}, "sunlight_absorbed_by_an_opaque_piece_percent": 30, "daylight_through_a_10_nm_film_percent": 18, "width_of_hyperbolic_range_eV": 0.0, "absorption_of_a_small_sphere_in_water_um2_per_um3": {"400 to 700 nm": 12, "700 to 1350 nm": 3.1}, "mean_interband_ε2_from_800_to_2500_nm": 66}, "ground_state": {"method": "r²SCAN", "program": "dft", "energy_above_hull_meV_per_atom": 36, "magnetic_order": "none"}, "notes_on_the_results": {"notes": ["The free electrons' plasma energy is 5.05 eV (5.6 along a, 5.0 along b and 4.5 along c). The plasmon is given for light polarised along a, where the crystal conducts best. With the transitions between bands, the lowest plasmon lies at 11.32 eV, where that polarisation's ε₁ rises through zero and ε₂, with the free electrons' part, is 1.5.", "Up to 8 eV, the mean ε₂ of the transitions between bands has a local peak of 19 at 4.6 eV. For light polarised along a, the ε₂ of the transitions between bands is already over 1 at 0.3 eV, the lowest energy that is looked at, so no onset is given. A clear window, in which it stays under 1 just above the plasmon, is looked for only where the plasmon lies under 5 eV.", "At 633 nm, depending on the polarisation, it reflects 69% along a, 63% along b and 68% along c, a contrast of 7 points by the unrounded values.", "The absorption of a small sphere of it in water has no strong, clear peak between 0.5 and 5 eV, but rises to 30 μm² per μm³ by 5 eV. The sphere's plasmon needs ε₁ near −3.5 and a small ε₂.", "From 3.89 eV to 4.37 eV, ε₁ is negative for one polarisation and positive for another. But to count as hyperbolic it has to be larger in size than ε₂ in both, and no such range is 0.05 eV wide. Within that stretch it comes nearest at 4.07 eV, where ε is −0.32 + 15i along a, 0.71 + 17i along b and −0.66 + 15i along c."]}, "run_times": {"this_property": ["r²SCAN single point with independent-particle optics (16 atoms, 240 k-points, 120-point k-mesh for the optics, 274 bands, k·p interpolation between the k-points): 1.9 min on 16 vCPUs (AMD EPYC)."]}}